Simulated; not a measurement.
{"formula": "Sc4PbC2S", "space_group": "P-6m2", "property": "plasma frequency and Fermi velocity", "method": {"name": "r²SCAN", "program": "The DFT code and BoltzTraP2 26.3.1", "known_error": "In our tests on 28 metals, its plasma frequencies missed the measured ones by 13% in the median and were mostly too high, most of all in the magnets Fe and FeSn, at 1.7 and 2.6 times the measured."}, "notes": ["BoltzTraP2 interpolated the bands from 840 irreducible k-points. The sums over the Fermi surface are at 300 K, without spin–orbit coupling. The plasma frequency is Drude's, unscreened. All electrons are taken to have one mean free path λ, which isn't calculated. Correlations that make electrons heavier are left out."], "values": {"plasma_frequency_eV": 3.75, "rms_fermi_velocity_1e5_m_per_s": 6.96, "resistivity_times_mean_free_path_1e-16_ohm_m2": 27.6, "lowest_plasma_frequency_eV": 0.27, "highest_plasma_frequency_eV": 4.59, "resistivity_times_mean_free_path_along_best_axis_1e-16_ohm_m2": 18.5, "resistivity_times_mean_free_path_along_worst_axis_1e-16_ohm_m2": null}, "structure": {"cell": {"a": 3.427, "c": 13.439}, "sites": [["Sc", "2g", 0, 0, 0.3695], ["Sc", "2h", "1/3", "2/3", 0.1896], ["Pb", "1a", 0, 0, 0], ["C", "2i", "2/3", "1/3", 0.2766], ["S", "1d", "1/3", "2/3", 0.5]], "relaxed_in": "r²SCAN", "starting_structure": "a calculated one from the Open Quantum Materials Database"}, "ground_state": {"method": "r²SCAN", "program": "dft", "energy_above_hull_meV_per_atom": 0, "magnetic_order": "none"}, "notes_on_the_results": {"notes": ["The plasma frequency is 4.59 eV in the ab plane and 0.27 along c, with a root mean square of 3.75. On their own k-mesh, these sums have 0.19 states per eV and atom at the Fermi level.", "The resistivity times λ is 18.5 × 10⁻¹⁶ Ω m² in the ab plane and 3300 along c, with a harmonic mean of 27.6. A product of over 999 isn't given as a value, since it is only rough, and the k-mesh's noise can make it far too low."]}, "run_times": {"this_property": ["r²SCAN single point with band energies, 2 runs (8 atoms, 432 k-points): 19 s (bands at 120 k-points) and 27 s (bands at 72 k-points) on 4 vCPUs (Intel Xeon).", "r²SCAN single point with band energies, 5 runs (8 atoms, 432 k-points): from 12 s (bands at 300 k-points) to 21 s (bands at 840 k-points) on 16 vCPUs (Intel Xeon), summing to 86 s.", "BoltzTraP2, band interpolation and Boltzmann transport, 4 runs (8 atoms, 3 bands): from 5 s (300 irreducible k-points) to 11 s (840 irreducible k-points) on 4 vCPUs (AMD EPYC), summing to 28 s.", "Together these used 28 vCPU-minutes."]}}